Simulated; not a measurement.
{"formula": "CoNi3Pt12", "space_group": "P4/mmm", "property": "magnetic ground state among collinear orders", "method": {"name": "r²SCAN", "program": "dft", "known_error": "On metals of V to Ni other than oxides and halides in our tests, it told rightly whether a magnet has a net moment or is an antiferromagnet in 82 of 96, made strong magnets' net moments 14% too large on average, and gave moments to 13 of 22 that have no magnetic order. Its competing phases and elements may have used any of our builds. Put on one zero, their energies agreed within 0.13 meV per atom in nine of ten, but about one magnetic run in fifty ended in another state."}, "notes": ["The moments are spins alone, and a site's is that within a sphere whose radius is about 0.4 of its atom's shortest bond.", "A label such as Ni1 counts that element's sites, in the structure's order.", "The values with spin–orbit coupling rest on a further run, with no atom moved and the spins started along c. All the others leave it out.", "Moments that are too large can reverse the polarisation's sign, as they do in iron.", "r²SCAN puts the magnetic metals Cr, Fe and Co too low in energy beside many of their compounds, so one that has been made can seem unstable, most of all where that element is among its competing phases.", "In our tests r²SCAN made most magnetic metals' net moments too large, a few by over half. A weak moment can be several times too large, and even a large one may not be real."], "caution": "Some of these results are doubtful; see the notes after them.", "structure": {"cell": {"a": 3.858, "c": 15.454}, "sites": [["Co", "1a", 0, 0, 0], ["Ni", "1b", 0, 0, 0.5], ["Ni", "2g", 0, 0, 0.2515], ["Pt", "1c", 0.5, 0.5, 0], ["Pt", "1d", 0.5, 0.5, 0.5], ["Pt", "2h", 0.5, 0.5, 0.2502], ["Pt", "4i", 0, 0.5, 0.1253], ["Pt", "4i", 0, 0.5, 0.3754]], "relaxed_in": "r²SCAN", "starting_structure": "a calculated one from the Alexandria database"}, "values": {"magnetic_order": "ferromagnetic", "kind_of_order_is_decided_in_this_method": true, "net_moment_μB_per_formula_unit": 8.13, "magnetisation_T": 0.41, "site_moments_μB": {"Co": 2.3, "Ni1": 1.03, "Ni2": 1.12, "Pt1": 0.28, "Pt2": [0.23, 0.18], "Pt3": 0.25, "Pt4": 0.26, "Pt5": [0.25, 0.22]}, "with_spin_orbit": {"sizes_of_spin_moments_μB": {"Co": 2.29, "Ni": 0.99, "Pt": 0.23}, "net_spin_moment_μB_per_formula_unit": 7.64}, "without_it_on_the_same_k_points": {"sizes_of_spin_moments_μB": {"Co": 2.31, "Ni": 1.04, "Pt": 0.24}, "net_spin_moment_μB_per_formula_unit": 7.92}, "list_of_orders": [{"order": "parallel spins", "energy_meV_per_magnetic_atom": 0}, {"order": "spins opposed in none of the Ni1–Ni2 pairs at 3.84 Å, 1/4 of the Co–Co pairs at 3.85 Å and none of the Co–Ni2 pairs at 3.89 Å", "energy_meV_per_magnetic_atom": 3.0}, {"order": "spins opposed in all of the Ni1–Ni2 pairs at 3.84 Å, all of the Co–Co pairs at 3.85 Å and all of the Co–Ni2 pairs at 3.89 Å", "energy_meV_per_magnetic_atom": 13.4}, {"order": "Co opposed to Ni (spins opposed in none of the Ni1–Ni2 pairs at 3.84 Å, none of the Co–Co pairs at 3.85 Å and all of the Co–Ni2 pairs at 3.89 Å)", "energy_meV_per_magnetic_atom": 27}]}, "ground_state": {"method": "r²SCAN", "program": "dft", "energy_above_hull_meV_per_atom": 10}, "notes_on_the_results": {"notes": ["By their coarse meshes of k-points, the list's energies can be several meV off.", "The polarisation is averaged over about 0.1 eV, and is negative since it favours the minority spin.", "This is the lowest state found from 15 collinear starts. The list's distances and energies, per Co or Ni atom, are from rougher runs with fewer k-points, on the structure to which parallel spins first relaxed. With the two compared states relaxed and with the full k-points, the best other state of short period (spins opposed in all of the Ni1–Ni2 pairs at 3.84 Å, all of Co–Co at 3.85 Å and all of Co–Ni2 at 3.89 Å) lies 13.4 meV per Co or Ni atom higher. An order that turns over less often, as with two layers up and two down, or unevenly, as with one spin in four, lies closer to parallel spins, at +9.0 meV per Co or Ni atom with the full k-points, but isn't counted as the best other state. The list leaves out further states, from +25 up.", "Parallel spins gain 14.9 meV per Co or Ni atom by a distortion that changes the crystal's symmetry, to which an opposed order led, and the comparison allows for that.", "A distortion to a lower symmetry shifts atoms by up to 0.03 Å, which is averaged out in the structure that is given."]}}